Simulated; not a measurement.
{"formula": "Eu4Ir", "space_group": "I4_1/amd", "property": "phonon-limited electrical resistivity", "method": {"name": "Harmonic phonons and their coupling to each spin's electrons by linear response in PBEsol, without spin–orbit coupling, and then the Boltzmann equation with the spins held in the ground state's order, whose result our own script scales to the converged plasma energies", "program": "dft", "known_error": "It leaves out magnons and disorder of the spins, and in our tests it gave 0.24 to 0.79 times the measured resistivities of seven magnets that are ordered at 300 K, and Fe's current a polarisation of 21%, against 77% measured in a film (arXiv:2412.20531), but no crystal in those tests has f electrons among its bands."}, "notes": ["The mesh of phonons stands for a supercell 12 Å wide.", "The current is shared between the spins by Ziman's formula, as if only phonons scattered, and no collision flipped a spin.", "Magnons and disorder of the spins are left out. They add to the resistivity and mix the two spins' currents, the more so the nearer the ordering temperature is, which isn't calculated here. PBEsol treats the f electrons of Eu as ordinary band electrons, which is wrong where they are nearly localised. Spin–orbit coupling, which mixes the spins, is left out too, and may matter with Ir.", "A magnet's phonons are interpolated plainly, with no correction from the mesh for the Fermi surface, which can put λ a fifth or more off.", "These numbers are for spins that are held in order, which can itself make directions differ. If the real crystal orders only below 300 K, or not at all, then at 300 K its current isn't polarised, and any disordered moments may scatter more than the phonons do.", "It's in PBEsol since we don't run r²SCAN's linear response on magnets.", "The remaining notes are on the crystal's structure and ground state.", "r²SCAN puts Eu's filled 4f levels too high, which narrows the gap of a compound of divalent Eu or closes it, and its volume can be 5% too small.", "r²SCAN can choose the wrong magnetic order in a metal."], "caution": "Some of these results are doubtful; see the notes after them.", "values": {"resistivity_300K_microohm_cm": 76, "current_weighted_mean_free_path_300K_nm": 7.6, "currents_spin_polarisation_towards_the_majority_percent": -50, "carriers_by_spin": {"majority": {"plasma_energy_eV": 1.1, "states_at_fermi_level_per_eV_per_atom": 0.87, "electron_phonon_coupling_lambda": 0.29, "transport_electron_phonon_coupling": 0.3}, "minority": {"plasma_energy_eV": 1.4, "states_at_fermi_level_per_eV_per_atom": 0.22, "electron_phonon_coupling_lambda": 0.16, "transport_electron_phonon_coupling": 0.16}}}, "structure": {"origin_choice": 2, "cell": {"a": 9.083, "c": 8.394}, "sites": [["Eu", "16h", 0, 0.0567, 0.197], ["Ir", "4a", 0, 0.75, 0.125]], "relaxed_in": "r²SCAN", "starting_structure": "a measured one from the Crystallography Open Database"}, "ground_state": {"method": "r²SCAN", "program": "dft", "energy_above_hull_meV_per_atom": 0, "magnetic_order": "ferromagnetic"}, "notes_on_the_results": {"notes": ["The values aren't for the structure given, but for the one to which it relaxes again in PBEsol, where its volume is 6.3% smaller. The moments within its atoms' spheres are 2% below the ground state's, and its net moment is 28.73 μB per formula unit, against the ground state's 29.29.", "Any mean free path isn't scaled to the converged plasma energies, and its convergence wasn't checked. With an eighth of the points on the mesh for the Fermi surface, the resistivity differs by 6%. For any spin that carries much of the current, the full mesh's density of states is within 3% of the converged one. The phonons' own mesh wasn't refined. At q = (0.5, 0, 0.5) and q = (0.5, 0.5, 0) in the reciprocal axes of the cell that is given, where a distortion would double the primitive cell, the phonons are merely interpolated, so an instability there could be missed.", "The remaining notes are on the crystal's structure and ground state.", "Its volume ends 7% smaller than in the measured structure from which it began, which is beyond the usual error.", "Spin–orbit coupling takes the ground state's density of states at the Fermi level from 0.90 to 1.35 per eV per atom. So large a change may come from a sharp peak, and is then unreliable."]}, "run_times": {"this_property": ["PBEsol single point, 2 runs (10 atoms, spin-polarised): 8 s (3×3×3 k-mesh) and 35 s (256 k-points) on 4 vCPUs.", "PBEsol relaxation (10 atoms, 5×5×5 k-mesh, spin-polarised, 6 steps): 9 s on 16 vCPUs (AMD EPYC).", "PBEsol DFPT electron–phonon coupling with its ground state and Boltzmann resistivity (10 atoms, 108 k-points, 4-point q-mesh, 2,048-point fine k- and q-mesh, spin-polarised): 71 min on 60 vCPUs (AMD EPYC).", "Together these used 71 vCPU-hours."]}}